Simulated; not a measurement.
{"formula": "CuGe3P4", "space_group": "Pmn2_1", "property": "orbital make-up of the electronic states", "method": {"name": "r²SCAN, with Löwdin's projections of the states", "program": "our DFT code", "known_error": "In our tests on 61 crystals, our DFT code and VASP agreed within 0.05 eV on a centre and 1 point on a share nine times in ten, but another choice of orbitals often changes a share by 10 to 60% of itself, and typically moves a centre by 0.1 eV, or by 0.3 for an early metal's d and 0.7 for a metal's p."}, "notes": ["Our DFT code projects the states on free atoms' orbitals, made orthogonal by Löwdin's method, and our own script averages over energy, so counts and shares are approximate.", "A shell's centre is the mean energy of the middle 80% of its filled states, over all its element's atoms, and its marks are the means around their 10% and 90% points. Its count includes its share of the bonds, so a formally empty shell has one too.", "Energies are from the Fermi level, and states are counted down to −12 eV, or −17 for Ge 4s, Ge 4p and P 3p. A shell may have gaps between its marks, so its centre is a mean and needn't be a level. Weight in a distant band can pull a mark far out, and the centre too.", "Densities of states are of both spins, and are converged to about 5%, except beside narrow peaks and in dips. Those at the Fermi level are averaged over about 0.1 eV, so beside a steep edge they take in its tail.", "The rest of the states lies in shells that aren't named, such as most elements' outer s, or in no orbital, as between the atoms. Most metals' empty p shells aren't projected on, so their neighbours' counts and shares take in part of that weight."], "values": {"filled_shells": {"Cu 3d": {"electrons_per_atom": 9.7, "centre_eV": -3.72, "lower_mark_eV": -5.0, "upper_mark_eV": -2.1}, "Ge 4s": {"electrons_per_atom": 1.3, "centre_eV": -10.47, "lower_mark_eV": -14.3, "upper_mark_eV": -4.5}, "Ge 4p": {"electrons_per_atom": 2.4, "centre_eV": null, "lower_mark_eV": null, "upper_mark_eV": -2.4}, "P 3p": {"electrons_per_atom": 3.7, "centre_eV": -4.79, "lower_mark_eV": -8.9, "upper_mark_eV": -1.9}}, "states_at_the_fermi_level_per_eV_per_atom": 0.13, "mean_states_per_eV_per_atom_in_ranges_from_the_fermi_level": {"−1.5 to 0 eV": 0.12, "−0.3 to 0 eV": 0.12, "0 to 0.3 eV": 0.19, "0 to 1.5 eV": 0.38}, "shares_at_the_fermi_level_percent": {"P 3p": 33, "Ge 4p": 26, "Ge 4s": 19, "Cu 3d": 3, "the rest": 19}, "states_at_the_fermi_level_per_eV_per_atom_of_its_element": {"Cu 3d": 0.026, "Ge 4s": 0.064, "Ge 4p": 0.091, "P 3p": 0.086}}, "structure": {"cell": {"a": 8.08, "b": 6.311, "c": 6.117}, "sites": [["Cu", "2a", 0, 0.1714, 0], ["Ge", "2a", 0, 0.8217, 0.497], ["Ge", "4b", 0.2478, 0.326, 0.4948], ["P", "2a", 0, 0.1729, 0.3682], ["P", "2a", 0, 0.8298, 0.8826], ["P", "4b", 0.2416, 0.3194, 0.8808]], "relaxed_in": "r²SCAN", "starting_structure": "a calculated one from the Alexandria database"}, "ground_state": {"method": "r²SCAN", "program": "our DFT code", "energy_above_hull_meV_per_atom": 62, "magnetic_order": "none"}, "notes_on_the_results": {"notes": ["Part of Ge 4p lies far down, among the s bands, which pull its lower mark down to −12.7 eV, and can pull its centre too, which comes out at −6.06 eV, so neither is given as a value.", "Within 1.5 eV of the Fermi level the density of states, per eV and atom and averaged over about 0.1 eV, is highest (0.52) at +1.10 eV. Within 1.5 eV of the Fermi level it is lowest (0.048) at −1.00 eV."]}, "run_times": {"this_property": ["Our DFT code, r²SCAN single point with density of states (16 atoms, 180 k-points, 968-point k-mesh for the density of states): 91 s on 16 vCPUs (AMD EPYC)."]}}